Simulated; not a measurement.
{"formula": "Ag6AmF12", "space_group": "P-1", "property": "Bader charges", "method": {"name": "r²SCAN, with Bader's analysis of the density", "program": "our DFT code", "known_error": "In our tests on over 100 crystals, our DFT code's and VASP's mean charges of an element differed by 0.01 e in the median, and by about 0.3 e at most, in perchlorates, where our DFT code's match a calculation with all the electrons."}, "notes": ["Sites are numbered by element in the order of the structure's list, and are given only where an element's atoms differ by 0.05 e or more.", "A Bader charge is not an oxidation state: in a salt it's usually smaller, and in an alloy it also counts how the atoms share the space.", "Our own script averages the atoms' charges, and gives any maximum of the density on a bond between two like atoms of a non-metal or metalloid to those atoms.", "The values leave out spin–orbit coupling.", "The remaining notes are on the crystal's structure and ground state.", "Nearly all the compounds of Am from which the hull is built are copies of like elements' compounds, so a missing competing phase is likelier than usual.", "A partly filled 5f shell has several states in r²SCAN, and a calculation can end in one that is up to 0.1 eV per atom above the lowest, with another gap and another ranking of the magnetic orders. An order of the 5f electrons can distort a crystal far more here than it really does: in our tests it strained a cubic one by 3.5%. In our tests against measurement, r²SCAN bound trivalent americium too weakly, by about 0.8 eV for each Am atom, and tetravalent by 0.4. So it can make americium divalent where it really isn't.", "The ground state's moments on americium are the spins alone, without the orbital moments that spin–orbit coupling brings. In trivalent americium, the usual kind, the orbital moment cancels the spin, so americium may really have no moment.", "r²SCAN puts the filled 5f levels of americium too high and the empty ones too low, so the real gap may be much wider than r²SCAN's, as it was by 1.5 to 2 eV in our tests of three dioxides.", "r²SCAN can choose the wrong magnetic order, or give one to a crystal that really has none."], "caution": "The crystal's structure or ground state is in some doubt; see the notes after the results.", "values": {"mean_charges_e": {"Ag": 0.98, "Am": 2.58, "F": -0.7}, "charges_of_unlike_sites_e": {"Ag1": 1.17, "Ag2": 0.89, "Ag3": 0.88}, "mean_basin_volumes_Å3": {"Ag": 18.6, "Am": 16.3, "F": 14.3}}, "structure": {"cell": {"a": 6.75, "b": 6.771, "c": 6.923, "alpha": 100.95, "beta": 101.02, "gamma": 97.53}, "sites": [["Ag", "2i", 0.1398, 0.3134, 0.5957], ["Ag", "2i", 0.3321, 0.6038, 0.1471], ["Ag", "2i", 0.3916, 0.8449, 0.6627], ["Am", "1a", 0, 0, 0], ["F", "2i", 0.0319, 0.9146, 0.6783], ["F", "2i", 0.0888, 0.3051, 0.979], ["F", "2i", 0.1481, 0.5965, 0.3938], ["F", "2i", 0.3145, 0.9755, 0.0931], ["F", "2i", 0.3492, 0.5629, 0.8127], ["F", "2i", 0.403, 0.1778, 0.5899]], "relaxed_in": "r²SCAN", "starting_structure": "a guess, made by putting other elements into another crystal's structure, with its cell estimated from like compounds, by learned potentials and a fit to DFT's volumes"}, "ground_state": {"method": "r²SCAN", "program": "our DFT code", "energy_above_hull_meV_per_atom": 29, "magnetic_order": "antiferromagnetic", "kind_of_order_is_decided_in_this_method": false}, "notes_on_the_results": {"notes": ["The remaining notes are on the crystal's structure and ground state.", "The crystal's relaxation began in space group R-3 with 19 atoms in the primitive cell, and didn't keep that symmetry.", "The magnetic order is undecided, since the states that were compared may fill their orbitals differently.", "Against the structure on which the magnetic orders were first compared, the lowest one's relaxation strains the crystal by up to 2.7% and shifts atoms by up to 0.29 Å.", "The ground state's band edges weren't searched for again with spin–orbit coupling, so its gap with that may be too wide."]}, "run_times": {"this_property": ["Our DFT code, r²SCAN single point with Bader charges (38 atoms, 216 k-points, spin-polarised): 6.9 min on 16 vCPUs (Intel Xeon)."]}}